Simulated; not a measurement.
{"formula": "LiTl2VCl5", "space_group": "Cmc2_1", "property": "effective masses", "method": {"name": "r²SCAN+U+rVV10 without spin–orbit coupling or phonons, as the bare bands' conductivity masses, averaged over each edge's carriers at 300 K", "program": "The DFT code and BoltzTraP2 26.3.1"}, "notes": ["A carrier's mass is the harmonic mean over directions.", "The distance to the next band is the least at one k-point, among the states within 0.1 eV of the edge.", "A density-of-states mass is that of one band with both spins which would hold as many carriers.", "Spin–orbit coupling on its heavy atoms can change the masses markedly.", "The moments are held in their order, which a real crystal may have lost at 300 K. Another order, even of nearly the same energy, can halve or double a heavy mass.", "Values are capped at 50 mₑ. A heavier mass is only rough, and the interpolation's noise can make it far too light.", "These masses can depend strongly on the U, and with the same U two codes differed by a quarter in one of our tests. Real carriers in such a crystal may hop as small polarons, which are left out.", "Coordinates of k are in the reciprocal axes of the conventional cell.", "The remaining notes are on the crystal's structure and ground state.", "In our tests on five chlorides and bromides, the gap in r²SCAN with a U was up to 1.5 eV too narrow.", "With spin–orbit coupling a gap in r²SCAN+U+rVV10 is usually too narrow, so it needn't be nearer the real one than the gap without.", "r²SCAN+U+rVV10 can choose the wrong magnetic order, or give one to a crystal that really has none."], "caution": "Some of these results are doubtful; see the notes after them.", "values": {"electron_mass_mₑ": 0.69, "electron_masses_by_direction_mₑ": {"along a": 0.3, "along c": 0.95, "along b": "over 50"}, "electron_density_of_states_mass_mₑ": 1.8, "effective_density_of_conduction_states_at_300_K_per_cm3": 5.9e+19, "conduction_bottom_at": "zone-boundary point k = (0.5, 0.5, 0)", "distance_to_the_next_conduction_band_of_its_spin_eV": 0.23, "distance_to_the_conduction_bottom_of_the_other_spin_eV": 0.0, "hole_mass_mₑ": 5.1, "hole_masses_by_direction_mₑ": {"along a": 2.7, "along c": 4.9, "along b": "over 50"}, "hole_density_of_states_mass_mₑ": 3.3, "effective_density_of_valence_states_at_300_K_per_cm3": 1.5e+20, "valence_top_at": "Γ", "distance_to_the_next_valence_band_of_its_spin_eV": 0.0, "distance_to_the_valence_top_of_the_other_spin_eV": 1.05}, "structure": {"cell": {"a": 3.844, "b": 17.949, "c": 13.058}, "sites": [["Li", "4a", 0, 0.0613, 0], ["Tl", "4a", 0, 0.3678, 0.1427], ["Tl", "4a", 0, 0.3961, 0.7718], ["V", "4a", 0, 0.2919, 0.4297], ["Cl", "4a", 0, -0.0004, 0.1521], ["Cl", "4a", 0, 0.1546, 0.4524], ["Cl", "4a", 0, 0.1907, 0.0573], ["Cl", "4a", 0, 0.2205, 0.8054], ["Cl", "4a", 0, 0.4321, 0.4]], "relaxed_in": "r²SCAN+U+rVV10 (U = 1 eV on V)", "starting_structure": "a calculated one from the Alexandria database"}, "ground_state": {"method": "r²SCAN+U+rVV10", "program": "dft", "energy_above_hull_meV_per_atom": 30, "magnetic_order": "ferromagnetic", "kind_of_order_is_decided_in_this_method": false}, "notes_on_the_results": {"notes": ["Electrons, whose edge lies at the zone-boundary point k = (0.5, 0.5, 0): 0.30 mₑ along a, 0.95 along c and 130 along b, with a harmonic mean of 0.69. Their density-of-states mass, that of one band with both spins which would hold as many carriers as all their valleys do, is 1.77 mₑ. At the edge's own wavevector, the next band of its spin lies 0.55 eV higher. Among the states within 0.1 eV of the edge, that vertical distance falls to about 0.23 eV. The other spin's edge lies at about the same level.", "Holes, whose edge lies at Γ: 2.74 mₑ along a, 4.90 along c and 68 along b, with a harmonic mean of 5.13. Their density-of-states mass, that of one band with both spins which would hold as many carriers as all their valleys do, is 3.34 mₑ. At the edge's own wavevector, the next band of its spin lies 0.15 eV lower. Among the states within 0.1 eV of the edge, that vertical distance falls to zero. The other spin's edge lies about 1.05 eV lower.", "The remaining notes are on the crystal's structure and ground state.", "The magnetic order is undecided, since the lowest states are too close to rank with confidence.", "The gap depends on the order: in r²SCAN+U+rVV10 and on the same k-points, another state, with opposed spins and no net moment, has a gap that is 0.05 eV wider."], "on_the_method": {"known_error": "We have no test on magnets or on bands as narrow as its holes', whose masses depend strongly on the functional and the U, and whose real carriers often hop as small polarons."}}, "run_times": {"this_property": ["r²SCAN+U+rVV10 single point with band energies, 7 runs (18 atoms, 120 k-points, spin-polarised): from 46 s (bands at 2 k-points) to 2.9 min (bands at 320 k-points) on 16 vCPUs (Intel Xeon), summing to 14 min.", "BoltzTraP2, band interpolation and Boltzmann transport (18 atoms, 10 bands, 505 irreducible k-points): 16 s on 4 vCPUs (AMD EPYC).", "Together these used 3.8 vCPU-hours."]}}